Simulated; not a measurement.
{"formula": "SrPtAu11", "space_group": "C2/m", "property": "orbital make-up of the electronic states", "method": {"name": "r²SCAN, with Löwdin's projections of the states", "program": "our DFT code", "known_error": "In our tests on 61 crystals, our DFT code and VASP agreed within 0.05 eV on a centre and 1 point on a share nine times in ten, but another choice of orbitals often changes a share by 10 to 60% of itself, and typically moves a centre by 0.1 eV, or by 0.3 for an early metal's d and 0.7 for a metal's p."}, "notes": ["Our DFT code projects the states on free atoms' orbitals, made orthogonal by Löwdin's method, and our own script averages over energy, so counts and shares are approximate.", "A shell's centre is the mean energy of the middle 80% of its filled states, over all its element's atoms, and its marks are the means around their 10% and 90% points. Its count includes its share of the bonds, so a formally empty shell has one too.", "Energies are from the Fermi level, and states are counted down to −12 eV. A shell may have gaps between its marks, so its centre is a mean and needn't be a level. Weight in a distant band can pull a mark far out, and the centre too.", "Densities of states are of both spins, and are converged to about 5%, except beside narrow peaks and in dips. Those at the Fermi level are averaged over about 0.1 eV, so beside a steep edge they take in its tail.", "The empty d shell of Sr is projected on for the shares, and not for the counts.", "The d shell of Sr is wide enough to take in part of the neighbours' states, so its weight at the Fermi level can be too high.", "These states are calculated without spin–orbit coupling, which would split Au 5d and Pt 5d."], "caution": "Some of these results are doubtful; see the notes after them.", "structure": {"cell": {"a": 5.692, "b": 13.256, "c": 7.13, "beta": 111.84}, "sites": [["Sr", "2a", 0, 0, 0], ["Pt", "2c", 0, 0, 0.5], ["Au", "2d", 0, 0.5, 0.5], ["Au", "4e", 0.25, 0.25, 0], ["Au", "8j", 0.1095, 0.3917, 0.2179], ["Au", "8j", 0.1542, 0.1729, 0.3504]], "relaxed_in": "r²SCAN", "starting_structure": "a calculated one from the Alexandria database"}, "values": {"filled_shells": {"Pt 5d": {"electrons_per_atom": 9.2, "centre_eV": -2.8, "lower_mark_eV": -5.7, "upper_mark_eV": -1.1}, "Au 5d": {"electrons_per_atom": 9.8, "centre_eV": -4.2, "lower_mark_eV": -6.1, "upper_mark_eV": -2.3}}, "states_at_the_fermi_level_per_eV_per_atom": 0.27, "mean_states_per_eV_per_atom_in_ranges_from_the_fermi_level": {"−1.5 to 0 eV": 0.4, "−0.3 to 0 eV": 0.27, "0 to 0.3 eV": 0.24, "0 to 1.5 eV": 0.28}, "shares_at_the_fermi_level_percent": {"Au 5d": 26, "Pt 5d": 11, "Sr 4d": 6, "the rest": 57}, "states_at_the_fermi_level_per_eV_per_atom_of_its_element": {"Sr 4d": 0.22, "Pt 5d": 0.38, "Au 5d": 0.081}}, "ground_state": {"method": "r²SCAN", "program": "our DFT code", "energy_above_hull_meV_per_atom": 12, "magnetic_order": "none"}, "notes_on_the_results": {"notes": ["Within 1.5 eV of the Fermi level the density of states, per eV and atom and averaged over about 0.1 eV, is highest (0.75) at the lower end of that range. Within 1.5 eV of the Fermi level it is lowest (0.24) at +0.25 eV.", "The rest of the states lies in shells that aren't named, such as most elements' outer s, or in no orbital, as between the atoms. At the Fermi level it is so large that the named shells are a poor description. Most metals' empty p shells aren't projected on, so their neighbours' counts and shares take in part of that weight."]}, "run_times": {"this_property": ["Our DFT code, r²SCAN single point with density of states, 2 runs (13 atoms, 294 k-points, 1,960-point k-mesh for the density of states): 1.8 to 2.2 min each on 16 vCPUs (AMD EPYC).", "Of these, the runs added for the analysis of the shells (methods run: r²SCAN) used 28 vCPU-minutes.", "Of these, the runs added for the analysis of the Fermi level (methods run: r²SCAN) used 35 vCPU-minutes.", "A calculation may also rest on runs that weren't added for it."]}}